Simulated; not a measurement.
{"formula": "Fe2RuI8", "space_group": "C2/m", "property": "a calculation that gave no result", "of": {"calculation": "a fit to the energies of spin orders", "settings": {"transition": "Néel"}}, "method": {"name": "a fit to the energies of spin orders, for the crystal as relaxed in r²SCAN+U+rVV10 (U = 2.5 eV on Fe)", "program": "The DFT code for the ground state"}, "notes": ["The remaining notes are on the crystal's structure and ground state.", "The magnetic orders were compared without spin–orbit coupling, which is strong on Ru, and can change which is lowest.", "r²SCAN+U+rVV10 can choose the wrong magnetic order, or give one to a crystal that really has none."], "caution": "The crystal's structure or ground state is in some doubt; see the notes after the results.", "structure": {"cell": {"a": 14.138, "b": 8.467, "c": 6.591, "beta": 89.82}, "sites": [["Fe", "4i", 0.1606, 0, 0.3856], ["Ru", "2a", 0, 0, 0], ["I", "4i", 0.1632, 0, 0.7823], ["I", "4i", 0.3347, 0, 0.3006], ["I", "8j", 0.0727, 0.2377, 0.2314]], "relaxed_in": "r²SCAN+U+rVV10 (U = 2.5 eV on Fe)", "starting_structure": "a calculated one from the Alexandria database"}, "ground_state": {"method": "r²SCAN+U+rVV10", "program": "dft", "energy_above_hull_meV_per_atom": 101, "magnetic_order": "antiferromagnetic"}, "notes_on_the_results": {"notes": ["The calculation in r²SCAN+U+rVV10 (U = 2.5 eV on Fe) gave no ordering temperature. The couplings were to be fitted to the energies of collinear orders. 14 runs were made, in cells of up to 22 atoms, of which 9 are left out, for moments that changed their sizes or directions. The k-meshes have 24 to 48 points. That leaves too few to fix the couplings, so there are no values. Spins that turn over or change size with their order don't follow a Heisenberg model.", "The remaining notes are on the crystal's structure and ground state.", "The ground state's band edges weren't searched for again with spin–orbit coupling, so its gap with that may be too wide.", "The crystal has moments on Ru, which has no U, and in our tests on such compounds the gap in r²SCAN+U+rVV10 was typically a third of HSE06's."]}, "run_times": {"this_calculation": ["r²SCAN+U+rVV10 single point, 14 runs (spin-polarised): from 16 s (22 atoms, 24 k-points) to 46 s (11 atoms, 48 k-points) on 16 vCPUs (Intel Xeon), summing to 6.7 min."]}}